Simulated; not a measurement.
{"formula": "ReAl6", "space_group": "Cmcm", "property": "surface energy and work function", "of": {"face": "(1 1 0)", "termination": "Al, with 2 Al at 0.52 Å beneath it as cut"}, "method": {"name": "r²SCAN on a slab", "program": "dft", "known_error": "In our r²SCAN tests, work functions were 0.2 eV too low on average and up to 0.7 (37 faces of 16 crystals), and five elements' mean surface energies within 21% of measurement; compounds' are untested."}, "notes": ["The surface stress is rough: in our test on one face of a metal, it went from 0.8 to 1.9 N/m with the mesh and the thickness.", "The cut breaks 48.7 Al–Al (2.51 to 2.96 Å) and 4.4 Re–Al (2.66 Å) bonds per nm², for the two new faces together.", "The slab is bare and stoichiometric. A learned potential (PET-OMat) chose its cut and starting positions, from which r²SCAN relaxed it. A reconstruction may have been missed, and no other thickness was tried.", "The values leave out spin–orbit coupling."], "values": {"surface_energy_J_per_m2": 1.48, "work_function_eV": 4.29, "tensile_surface_stress_averaged_over_directions_N_per_m": 1.4, "outer_atoms_move_out_from_slab_middle_A": {"Al": -0.09}}, "structure": {"cell": {"a": 7.592, "b": 6.573, "c": 8.99}, "sites": [["Re", "4c", 0, 0.0425, 0.25], ["Al", "8e", 0.1754, 0, 0], ["Al", "8f", 0, 0.3675, 0.1004], ["Al", "8g", 0.1808, 0.7078, 0.25]], "relaxed_in": "r²SCAN", "starting_structure": "a calculated one from the Materials Project", "slab": {"atoms": 42, "thickness_A": 14.9, "surface_cell": {"a": 5.02, "b": 8.99, "gamma": 90.0}}}, "ground_state": {"method": "r²SCAN", "program": "dft", "energy_above_hull_meV_per_atom": 15, "magnetic_order": "none"}, "notes_on_the_results": {"notes": ["Another cut of this face gives 1.39 J/m²."]}, "run_times": {"this_property": ["The learned potential PET-OMat, first guess at the structure, which DFT may not use (14 atoms): 7 s on 4 vCPUs (AMD EPYC).", "The learned potential PET-OMat, screening and relaxations of candidate slabs, 3 runs (at most 112 atoms): from 71 s (1 face) to 8.8 min (12 faces) on 16 vCPUs (AMD EPYC), summing to 12 min.", "r²SCAN relaxation in a fixed cell, 5 runs (cell with vacuum): from 36 s (42 atoms, 40 k-points, 5 steps) to 68 s (56 atoms, 32 k-points, 8 steps) on 16 vCPUs (AMD EPYC), summing to 3.9 min.", "r²SCAN single point, 9 runs: from 13 s (14 atoms, 968 k-points) to 54 s (56 atoms, 66 k-points, cell with vacuum) on 16 vCPUs (AMD EPYC), summing to 5.0 min.", "Together these used 5.5 vCPU-hours.", "These runs were for 5 cuts of its faces together."]}}